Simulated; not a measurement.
{"formula": "La2PdGa10", "space_group": "I4/mmm", "property": "optical response and colour of a metal", "method": {"name": "r²SCAN", "program": "dft", "known_error": "In our tests on 21 metals, its reflectance near 633 nm missed the measured one by 4 percentage points in the median, but by 19 to 28 in copper, TiN and AuAl₂, and in an earlier test by 38 in VN."}, "notes": ["The spectrum is that of independent particles, without local fields or spin–orbit coupling. The free electrons' damping isn't calculated, but taken as 0.1 eV. The transitions between bands are smeared by 0.1 eV, and their lifetimes, which would smooth peaks and dips, are left out.", "A reflectance is a flat surface's at normal incidence, and the colour is that of its mirror reflection in daylight. They and ε are means over polarisations. The film is free-standing and has that mean ε, and the sunlight is AM1.5G. The sphere is far smaller than the wavelength, and a value for a range is a mean over photon energy.", "r²SCAN misplaces the f levels of La, so the transitions from or to them are unreliable.", "The lowest plasmon is taken as the first energy at which ε₁ rises through zero with an ε₂ under 2, or under 5 if that zero is sharp. The strongest peak of energy loss can lie far higher. Over 8 eV ε₁ often grazes zero, so the plasmon can be many eV wide, and another zero could have counted. Its energy hasn't been tested against measurement."], "structure": {"cell": {"a": 4.416, "c": 26.056}, "sites": [["La", "4e", 0, 0, 0.1448], ["Pd", "2a", 0, 0, 0], ["Ga", "4d", 0, 0.5, 0.25], ["Ga", "4e", 0, 0, 0.3025], ["Ga", "4e", 0, 0, 0.3961], ["Ga", "8g", 0, 0.5, 0.0509]], "relaxed_in": "r²SCAN", "starting_structure": "a calculated one, made by putting other elements into a structure from the Materials Project or the Crystallography Open Database and relaxing it with the learned potential PET-OMat"}, "values": {"unscreened_plasma_energy_of_free_electrons_eV": 3.45, "least_unscreened_plasma_energy_over_polarisations_eV": 2.3, "polarisation_of_plasmon_and_onset": "across c", "lowest_plasmon_eV": 13.69, "interband_onset_eV": null, "reflectance_percent": {"450 nm": 61, "550 nm": 60, "633 nm": 63, "650 nm": 63}, "permittivity_at_633_nm": {"ε1": -4.7, "ε2": 29}, "interband_ε2": {"0.5 eV": 119, "0.75 eV": 60, "1 eV": 34, "1.25 eV": 32, "1.5 eV": 32, "2 eV": 28, "3 eV": 19, "5 eV": 7.4}, "plasmonic_quality_−ε1/ε2_at_633_nm": 0.16, "colour_CIELAB": {"L*": 82, "a*": 1, "b*": 0, "C*": 1}, "sunlight_absorbed_by_an_opaque_piece_percent": 36, "daylight_through_a_10_nm_film_percent": 16, "width_of_hyperbolic_range_eV": 0.0, "absorption_of_a_small_sphere_in_water_um2_per_um3": {"400 to 700 nm": 11, "700 to 1350 nm": 3.8}, "mean_interband_ε2_from_800_to_2500_nm": 49}, "ground_state": {"method": "r²SCAN", "program": "dft", "energy_above_hull_meV_per_atom": 0, "magnetic_order": "none"}, "notes_on_the_results": {"notes": ["The free electrons' plasma energy is 3.45 eV (3.9 across c and 2.3 along c). The plasmon is given for light polarised across c, where the crystal conducts best. With the transitions between bands, the lowest plasmon lies at 13.69 eV, where that polarisation's ε₁ rises through zero and ε₂, with the free electrons' part, is 0.31.", "For light polarised across c, the ε₂ of the transitions between bands is already over 1 at 0.3 eV, the lowest energy that is looked at, so no onset is given. A clear window, in which it stays under 1 just above the plasmon, is looked for only where the plasmon lies under 5 eV.", "The absorption of a small sphere of it in water has no strong, clear peak between 0.5 and 5 eV, but rises to 68 μm² per μm³ by 5 eV. The sphere's plasmon needs ε₁ near −3.5 and a small ε₂.", "From 0.31 eV to 1.91 eV, ε₁ is negative for one polarisation and positive for another. But to count as hyperbolic it has to be larger in size than ε₂ in both, and no such range is 0.05 eV wide. Within that stretch it comes nearest at 1.08 eV, where ε is −18 + 36i across c and 15 + 29i along c."]}, "run_times": {"this_property": ["r²SCAN single point with independent-particle optics (13 atoms, 256 k-points, 128-point k-mesh for the optics, 189 bands, k·p interpolation between the k-points): 2.4 min on 4 vCPUs (AMD EPYC)."]}}